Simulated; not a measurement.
{"formula": "CaPdF6", "space_group": "R-3", "property": "electric field gradients and quadrupole couplings", "method": {"name": "r²SCAN", "program": "dft", "known_error": "In our tests on 74 crystals, 83 quadrupole couplings of various elements lay typically 10% from the measured ones, and within 25% four times in five, though small ones can be far off."}, "notes": ["The gradients are for atoms at rest. Vzz is the tensor's principal value of largest size. A coupling is the size of eQVzz/h, for the isotope's tabulated quadrupole moment Q (Stone, IAEA, INDC(NDS)-0833, 2021).", "The remaining notes are on the crystal's structure and ground state.", "In our tests on compounds of Rh, Ir, Pd, Pt or Au with oxygen or a halogen, the gap in r²SCAN was typically 30 to 50% narrower than HSE06's, which may itself be too wide."], "values": {"sites": {"Ca": {"Vzz_1e21_V_per_m2": -0.58, "asymmetry": 0.0, "Vzz_axis": "along c", "isotope": "43Ca", "quadrupole_coupling_size_MHz": 0.576, "highest_NQR_line_MHz": 0.124}, "Pd": {"Vzz_1e21_V_per_m2": null}, "F": {"Vzz_1e21_V_per_m2": 21.7, "asymmetry": 0.07}}}, "structure": {"cell": {"a": 5.187, "c": 14.651}, "sites": [["Ca", "3a", 0, 0, 0], ["Pd", "3b", 0, 0, 0.5], ["F", "18f", 0.0375, 0.3656, 0.2433]], "relaxed_in": "r²SCAN", "starting_structure": "a measured one from the Crystallography Open Database"}, "ground_state": {"method": "r²SCAN", "program": "dft", "energy_above_hull_meV_per_atom": 0, "magnetic_order": "none"}, "notes_on_the_results": {"notes": ["In 10²¹ V/m², Vzz comes out as +0.57 (asymmetry 0.00) at Pd. That isn't given as a value, since it's what is left of large parts that cancel, on which our codes have disagreed."]}, "run_times": {"this_property": ["r²SCAN single point with electric field gradients (8 atoms, 7×7×7 k-mesh): 4 s on 4 vCPUs (AMD EPYC)."]}}